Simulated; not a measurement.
{"formula": "MgCu5Zn4", "space_group": "P4/mmm", "property": "orbital make-up of the electronic states", "method": {"name": "r²SCAN, with Löwdin's projections of the states", "program": "our DFT code", "known_error": "In our tests on 61 crystals, our DFT code and VASP agreed within 0.05 eV on a centre and 1 point on a share nine times in ten, but another choice of orbitals often changes a share by 10 to 60% of itself, and typically moves a centre by 0.1 eV, or by 0.3 for an early metal's d and 0.7 for a metal's p."}, "notes": ["Our DFT code projects the states on free atoms' orbitals, made orthogonal by Löwdin's method, and our own script averages over energy, so counts and shares are approximate.", "A shell's centre is the mean energy of the middle 80% of its filled states, over all its element's atoms, and its marks are the means around their 10% and 90% points. Its count includes its share of the bonds, so a formally empty shell has one too.", "In our tests against measurement (in arXiv:1505.05245 and arXiv:2007.11150), r²SCAN put the d states of Zn and Cd 1.6 to 3.2 eV too high.", "Energies are from the Fermi level, and states are counted down to −12 eV, or −17 for Zn 3d. A shell may have gaps between its marks, so its centre is a mean and needn't be a level. Weight in a distant band can pull a mark far out, and the centre too.", "Densities of states are of both spins, and are converged to about 5%, except beside narrow peaks and in dips. Those at the Fermi level are averaged over about 0.1 eV, so beside a steep edge they take in its tail."], "caution": "Some of these results are doubtful; see the notes after them.", "structure": {"cell": {"a": 2.967, "c": 14.719}, "sites": [["Mg", "1a", 0, 0, 0], ["Cu", "1d", 0.5, 0.5, 0.5], ["Cu", "2h", 0.5, 0.5, 0.1168], ["Cu", "2h", 0.5, 0.5, 0.3071], ["Zn", "2g", 0, 0, 0.2098], ["Zn", "2g", 0, 0, 0.4036]], "relaxed_in": "r²SCAN", "starting_structure": "a calculated one from the Alexandria database"}, "values": {"filled_shells": {"Cu 3d": {"electrons_per_atom": 9.8, "centre_eV": -3.37, "lower_mark_eV": -4.4, "upper_mark_eV": -2.6}, "Zn 3d": {"electrons_per_atom": 10.0, "centre_eV": -7.71, "lower_mark_eV": -8.1, "upper_mark_eV": -7.1}}, "states_at_the_fermi_level_per_eV_per_atom": 0.24, "mean_states_per_eV_per_atom_in_ranges_from_the_fermi_level": {"−1.5 to 0 eV": 0.3, "−0.3 to 0 eV": 0.26, "0 to 0.3 eV": 0.24, "0 to 1.5 eV": 0.2}, "shares_at_the_fermi_level_percent": {"Cu 3d": 13, "Zn 3d": 1, "the rest": 86}, "states_at_the_fermi_level_per_eV_per_atom_of_its_element": {"Cu 3d": 0.066, "Zn 3d": 0.006}}, "ground_state": {"method": "r²SCAN", "program": "our DFT code", "energy_above_hull_meV_per_atom": 33, "magnetic_order": "none"}, "notes_on_the_results": {"notes": ["Within 1.5 eV of the Fermi level the density of states, per eV and atom and averaged over about 0.1 eV, is highest (0.37) at the lower end of that range. Within 1.5 eV of the Fermi level it is lowest (0.16) at the upper end of that range.", "The rest of the states lies in shells that aren't named, such as most elements' outer s, or in no orbital, as between the atoms. At the Fermi level it is so large that the named shells are a poor description. Most metals' empty p shells aren't projected on, so their neighbours' counts and shares take in part of that weight."]}, "run_times": {"this_property": ["Our DFT code, r²SCAN single point with density of states (10 atoms, 432 k-points, 2,420-point k-mesh for the density of states): 17 s on 16 vCPUs (AMD EPYC)."]}}